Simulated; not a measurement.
{"formula": "PuTiCl6", "space_group": "C2/m", "property": "magnetic ground state among collinear orders", "method": {"name": "r²SCAN+U+rVV10 (U = 1.4 eV on Ti)", "program": "dft", "known_error": "On oxides and halides with a U in our tests, it told rightly whether a magnet has a net moment or is an antiferromagnet in 158 of 184, missed measured ordered moments by 0.3 μB on average, and gave an order to 10 of 11 that really have none."}, "notes": ["The moments are spins alone, and a site's is that within a sphere whose radius is about 0.4 of its atom's shortest bond.", "The values with spin–orbit coupling rest on a further run, with no atom moved and the spins started along c. All the others leave it out. A small change in an actinide's spin doesn't show that the coupling matters little.", "A partly filled 5f shell has several states in r²SCAN, and a calculation can end in one that is up to 0.1 eV per atom above the lowest, with another gap and another ranking of the magnetic orders.", "The moments on plutonium are the spins alone, without the orbital moment, which opposes the spin and is usually as large or larger. The real moments on plutonium, and their order, may be quite different, or they may vanish. With five 5f electrons plutonium's real moment is about 1 μB at most, and with six it is zero, so a larger spin here doesn't mean a larger real moment.", "r²SCAN puts the filled 5f levels of plutonium too high and the empty ones too low, so the real gap may be much wider than r²SCAN's, as it was by 1.5 to 2 eV in our tests of three dioxides.", "With spin–orbit coupling a gap in r²SCAN+U+rVV10 is usually too narrow, so it needn't be nearer the real one than the gap without."], "caution": "Some of these results are doubtful; see the notes after them.", "structure": {"cell": {"a": 6.465, "b": 10.733, "c": 6.353, "beta": 106.43}, "sites": [["Pu", "2a", 0, 0, 0], ["Ti", "2d", 0, 0.5, 0.5], ["Cl", "4i", 0.2527, 0, 0.7206], ["Cl", "8j", 0.215, 0.3396, 0.7388]], "relaxed_in": "r²SCAN+U+rVV10 (U = 1.4 eV on Ti)", "starting_structure": "a calculated one from the Alexandria database"}, "values": {"magnetic_order": "ferromagnetic", "kind_of_order_is_decided_in_this_method": false, "net_moment_μB_per_formula_unit": 6.0, "magnetisation_T": 0.33, "site_moments_μB": {"Pu": 4.72, "Ti": 0.84}, "with_spin_orbit": {"sizes_of_spin_moments_μB": {"Pu": 4.56, "Ti": 0.84}, "net_spin_moment_μB_per_formula_unit": 5.86}, "without_it_on_the_same_k_points": {"sizes_of_spin_moments_μB": {"Pu": 4.72, "Ti": 0.84}, "net_spin_moment_μB_per_formula_unit": 6.0}, "list_of_orders": [{"order": "spins opposed in none of the Pu–Ti pairs at 3.84 Å, none at 5.13 Å, half at 6.24 Å and half of the Pu–Pu pairs at 6.26 Å", "energy_meV_per_magnetic_atom": -0.1}, {"order": "spins opposed in none of the Pu–Ti pairs at 3.84 Å, none at 5.13 Å, all at 6.24 Å and all of the Pu–Pu pairs at 6.26 Å", "energy_meV_per_magnetic_atom": 0.0}, {"order": "parallel spins", "energy_meV_per_magnetic_atom": 0}, {"order": "spins opposed in none of the Pu–Ti pairs at 3.84 Å, all at 5.13 Å, half at 6.24 Å and half of the Pu–Pu pairs at 6.26 Å", "energy_meV_per_magnetic_atom": 5.0}, {"order": "Pu opposed to Ti (spins opposed in all of the Pu–Ti pairs at 3.84 Å, all at 5.13 Å, all at 6.24 Å and none of the Pu–Pu pairs at 6.26 Å)", "energy_meV_per_magnetic_atom": 29}]}, "ground_state": {"method": "r²SCAN+U+rVV10", "program": "dft", "energy_above_hull_meV_per_atom": 71}, "notes_on_the_results": {"notes": ["By their coarse meshes of k-points, the list's energies can be several meV off.", "The magnetic order is undecided, since the lowest states are too close to rank with confidence. One of them has opposed spins and no net moment, and the values are for another. The pairs that Cl bridges at over 140° are Pu–Cl–Ti at 5.13 Å (175°).", "This is the lowest state found from 16 collinear starts. The list's distances and energies, per Pu or Ti atom, are from rougher runs with fewer k-points, on the structure relaxed from parallel spins. With the full k-points, and relaxed only where that promised a gain, the best other state lies within 0.1 meV per Pu or Ti atom of it. The list leaves out further states, from +5.1 up.", "The electrons with a U may settle in several states, and this is the lowest that a search found in this cell."]}}